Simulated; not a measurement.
{"formula": "V6C5", "space_group": "P3_112", "property": "plasma frequency and Fermi velocity", "method": {"name": "r²SCAN", "program": "The DFT code and BoltzTraP2 26.3.1", "known_error": "In our tests on 28 metals, its plasma frequencies missed the measured ones by 13% in the median and were mostly too high, most of all in the magnets Fe and FeSn, at 1.7 and 2.6 times the measured."}, "notes": ["BoltzTraP2 interpolated the bands from 494 irreducible k-points. The sums over the Fermi surface are at 300 K, without spin–orbit coupling. The plasma frequency is Drude's, unscreened. All electrons are taken to have one mean free path λ, which isn't calculated. Correlations that make electrons heavier are left out."], "caution": "The crystal's structure or ground state is in some doubt; see the notes after the results.", "values": {"plasma_frequency_eV": 2.14, "rms_fermi_velocity_1e5_m_per_s": 1.8, "resistivity_times_mean_free_path_1e-16_ohm_m2": 21.7, "lowest_plasma_frequency_eV": 1.69, "highest_plasma_frequency_eV": 2.33, "resistivity_times_mean_free_path_along_best_axis_1e-16_ohm_m2": 18.8, "resistivity_times_mean_free_path_along_worst_axis_1e-16_ohm_m2": 31.3}, "structure": {"cell": {"a": 5.083, "c": 14.3}, "sites": [["V", "6c", 0.1357, 0.2475, 0.4094], ["V", "6c", 0.1108, 0.5843, 0.251], ["V", "6c", 0.4718, 0.2223, 0.2518], ["C", "3a", 0.1078, 0.8922, "1/3"], ["C", "3a", 0.4439, 0.5561, "1/3"], ["C", "3a", 0.7798, 0.2202, "1/3"], ["C", "3b", 0.446, 0.554, "5/6"], ["C", "3b", 0.7797, 0.2203, "5/6"]], "relaxed_in": "r²SCAN", "starting_structure": "a measured one from the Crystallography Open Database"}, "ground_state": {"method": "r²SCAN", "program": "dft", "energy_above_hull_meV_per_atom": 0, "magnetic_order": "none"}, "notes_on_the_results": {"notes": ["The plasma frequency is 2.33 eV in the ab plane and 1.69 along c, with a root mean square of 2.14.", "The resistivity times λ is 18.8 × 10⁻¹⁶ Ω m² in the ab plane and 31.3 along c, with a harmonic mean of 21.7.", "The remaining notes are on the crystal's structure and ground state.", "Learned potentials relaxed some other structures of this formula and put them higher, and DFT didn't calculate them, so one may still be lower."]}, "run_times": {"this_property": ["r²SCAN single point with band energies, 7 runs (33 atoms, 147 k-points): from 30 s (bands at 40 k-points) to 5.9 min (bands at 494 k-points) on 16 vCPUs, summing to 17 min.", "BoltzTraP2, band interpolation and Boltzmann transport, 4 runs (33 atoms, 10 bands): from 3 s (40 irreducible k-points) to 4 s (494 irreducible k-points) on 4 vCPUs (Intel Xeon), summing to 13 s.", "Together these used 4.7 vCPU-hours."]}}